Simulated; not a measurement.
{"material": "amorphous SiO₂/largely crystalline HfO₂ with an oxide layer of Te, at 10.9×10¹⁴ cations/cm²", "family": "thinner and thicker dipole layers between amorphous silica and largely crystalline hafnia", "design": {"dopant": "Te", "codopant": null, "share": 50, "cations": 12}, "added_cations_1e14_per_cm2": {"Te": 10.88}, "method": "Learned potentials made this structure. NEP89 quenched the two films, and PET-MAD relaxed them, and then, with every mass set to 25 u, melted the middle of the stack at 5000 K, held it at 3200 K for 4.5 ps, cooled it to 1400 K in 9 ps and then to 100 K, and relaxed it. r²SCAN at 500 eV (PAW, Γ point, dipole correction) then relaxed it for up to 12 steps, towards 0.12 eV/Å. Atoms tagged 0 stayed where the potentials put them, and those tagged 2 moved as one body. The undoped stacks' and crystalline oxides' values were calculated beforehand in the DFT code, with the same PAW files. A threshold shift is the vacuum step of a blank, which is the same stack with a layer of HfO₂, less this stack's. The blank's layer has as many cations as this one. What HSE06 adds to the blank is taken from a blank with eight. No cell was tested for whether bonds still join the silica to the hafnia.", "check_against_measurements": "At this dose the method failed its check. With La, Al and Y, mean shifts from the blank were 0.37 V off, where predicting no shift gives 0.29, though the three came out in the measured order. From the stack with no layer, which wasn't the check's zero, they were 0.20 V off. The measured values were interpolated or scaled from other doses, and the other elements and quantities are unchecked at this one. No measured shift was compared for Te.", "limits": "There is no silicon channel, gate metal or fixed charge, and the layer was put at the interface by hand. The potentials have no explicit long-range electrostatics. PET-MAD's energies favour large dipoles more than r²SCAN's do, so it probably exaggerates differences between layers. The slab's free faces can set its gap. The melt's height is fixed by an assumed volume for each oxide, which the added thickness mostly repeats.", "note": "This is one small glass. Its step scatters from glass to glass by 0.6 to 1.2 V, depending on the layer, so only the mean of many is a prediction. A state's shares are as the DFT code divides it among the atoms, and another division would give other shares.", "zero_of_the_shifts": "The blank only adds HfO₂ to HfO₂, which should shift nothing, yet its vacuum step lies 0.41 ± 0.05 V from that of the stack with no layer, for an unknown cause. So the zero of these shifts is unsure by about that much, and those from the blank were mostly more negative than the measured ones.", "threshold_shift_of_all_cells_V": {"mean": -0.941, "standard_error": 0.08, "cells": 128, "mean_from_the_stack_with_no_layer": -0.531}, "r2SCAN": {"vacuum_step_hafnia_less_silica_eV": 0.009, "slab_gap_eV": 2.58, "highest_filled_state_shares": {"O": 0.95, "Si": 0.0, "Hf": 0.05, "Te": 0.0}, "lowest_empty_state_shares": {"O": 0.43, "Si": 0.0, "Hf": 0.0, "Te": 0.56}, "threshold_shift_V": -1.56, "largest_force_left_eV_per_angstrom": 0.289, "dopants": {"Te": {"effective_coordination_number": 3.47, "oxygen_bond_angstrom": 1.944, "share_of_its_oxygens_on_Si": 0.31, "share_of_its_oxygens_on_Hf": 0.31}}, "Si_O_Si_bridges": 43, "oxygens_on_one_Si": 10, "O_O_bonds": 0}, "structure_from_the_learned_potentials": {"cell_angstrom": [10.5, 10.5, 32.0], "elements": "O Si Si O O O Si O O O O Si O Si Si O Si Si O O O Si Si O O O O O O O O O Si O O O Si Si O O O Si O O O O Si O Si O Si O O O O Si O O Si Si O O Si Si O O Si O Si O O O Hf O O Hf O O Hf O O O Hf Hf Hf O O Hf O O Hf O O Hf O O O Hf O O O O O O Hf Hf O O O O O O O O O O O Hf Hf O O O O O O Hf Hf O O Hf O O Hf Hf Hf O O O O Hf O Hf Hf Hf O O O O O O Te O O O O O Te O Te Te O O O Te Te O Te O O Te Te Te Te O O Te O O O O", "tags": "110111100111101011111011101101111001010000000011000001100111110010010000122122112221122122111222111111122111211212221221112122122211222221111221111111111111111111111111111111111111", "positions_angstrom": [[3.408, 3.876, 11.554], [1.961, 8.209, 9.498], [0.545, 3.571, 8.985], [9.431, 1.221, 10.496], [0.081, 4.497, 10.247], [0.357, 5.297, 12.914], [7.214, 3.8, 11.67], [4.433, 6.752, 5.398], [5.133, 9.379, 5.894], [7.998, 9.401, 10.192], [4.869, 5.521, 9.642], [8.279, 8.029, 10.998], [9.416, 4.405, 15.19], [8.955, 9.348, 7.035], [2.658, 9.124, 13.818], [5.259, 4.156, 5.454], [0.406, 9.006, 11.891], [0.422, 1.537, 11.002], [3.129, 8.002, 14.831], [4.98, 2.265, 10.024], [7.042, 7.622, 11.97], [8.358, 6.497, 8.288], [3.77, 10.117, 11.156], [0.335, 2.704, 12.136], [5.952, 4.578, 12.365], [4.256, 7.725, 7.836], [8.641, 6.846, 9.902], [9.398, 8.482, 12.119], [6.817, 6.023, 8.212], [7.117, 2.273, 12.266], [0.775, 0.078, 11.659], [1.655, 2.157, 16.187], [5.741, 0.9, 9.494], [9.848, 2.943, 8.011], [9.446, 10.3, 8.249], [3.718, 9.373, 12.59], [4.066, 5.213, 5.832], [4.026, 2.425, 11.339], [5.896, 3.523, 7.865], [5.955, 1.586, 5.939], [10.474, 4.151, 5.722], [6.244, 3.152, 6.319], [1.408, 8.662, 8.072], [2.59, 8.597, 5.831], [10.284, 9.016, 6.109], [8.441, 7.936, 7.609], [6.832, 7.426, 13.601], [1.19, 2.229, 9.704], [6.064, 0.06, 6.553], [7.864, 3.404, 6.132], [1.165, 8.214, 6.539], [2.559, 4.74, 5.385], [1.379, 4.453, 7.888], [7.298, 1.218, 9.316], [3.065, 1.103, 11.256], [1.242, 4.994, 6.336], [0.971, 6.608, 6.368], [2.562, 6.696, 9.477], [10.27, 4.241, 11.857], [8.579, 0.271, 9.546], [5.304, 10.344, 10.672], [7.062, 4.091, 10.082], [9.262, 3.897, 6.796], [3.867, 6.323, 8.625], [3.058, 9.264, 10.01], [5.434, 0.229, 8.052], [4.122, 8.143, 6.238], [0.78, 8.175, 10.566], [6.134, 4.733, 8.926], [9.126, 5.378, 7.438], [7.634, 10.082, 6.396], [3.843, 5.244, 7.431], [4.078, 2.162, 21.251], [5.65, 7.67, 24.799], [5.649, 10.393, 24.605], [0.239, 2.218, 20.965], [9.15, 7.669, 24.797], [7.402, 5.183, 26.56], [0.316, 7.578, 21.27], [0.635, 3.825, 22.17], [9.152, 10.393, 24.606], [0.399, 2.743, 26.61], [9.15, 3.89, 26.187], [9.164, 4.778, 22.464], [7.384, 2.118, 21.267], [3.899, 5.184, 26.56], [9.148, 2.419, 24.797], [4.08, 7.455, 21.177], [3.899, 7.992, 26.612], [7.399, 2.742, 26.615], [9.272, 10.238, 22.511], [0.348, 1.121, 22.843], [2.402, 0.048, 14.574], [9.151, 9.14, 26.189], [0.4, 7.992, 26.612], [0.4, 10.434, 26.562], [4.641, 2.068, 12.85], [2.17, 5.112, 22.567], [3.633, 9.003, 22.23], [8.803, 8.562, 21.474], [7.448, 6.25, 22.796], [7.894, 0.135, 16.238], [0.532, 9.065, 22.649], [0.399, 5.184, 26.56], [2.15, 3.89, 26.187], [7.445, 7.174, 20.873], [3.978, 6.28, 22.964], [7.777, 6.65, 18.898], [7.4, 10.432, 26.562], [5.804, 3.368, 21.014], [5.65, 6.082, 20.961], [9.151, 5.143, 24.603], [7.804, 9.512, 18.523], [2.15, 10.392, 24.605], [5.65, 5.144, 24.604], [5.65, 2.419, 24.8], [5.96, 8.56, 20.52], [5.65, 3.89, 26.187], [7.399, 6.555, 25.086], [9.243, 0.824, 20.772], [3.746, 3.843, 22.374], [0.337, 6.274, 22.976], [2.15, 2.418, 24.797], [3.691, 3.255, 19.443], [3.9, 2.743, 26.613], [3.899, 1.303, 25.088], [5.702, 4.792, 22.513], [7.4, 7.992, 26.614], [2.149, 5.144, 24.604], [2.15, 9.14, 26.188], [0.641, 2.681, 18.973], [1.62, 9.102, 20.405], [0.399, 6.554, 25.086], [5.651, 9.14, 26.189], [0.398, 1.304, 25.087], [2.149, 7.67, 24.796], [3.9, 10.434, 26.563], [2.173, 1.359, 20.865], [8.558, 2.604, 16.91], [2.218, 10.318, 22.416], [3.671, 1.188, 22.971], [7.399, 1.304, 25.088], [3.899, 6.555, 25.086], [5.801, 10.1, 19.284], [3.482, 4.962, 14.104], [9.389, 6.806, 16.644], [0.075, 7.502, 19.128], [5.542, 9.43, 17.218], [7.641, 0.968, 22.88], [6.011, 3.522, 17.555], [2.386, 8.934, 18.649], [7.122, 1.375, 19.045], [8.662, 4.338, 12.064], [9.31, 6.066, 20.916], [3.762, 10.254, 19.007], [4.495, 1.755, 15.346], [2.745, 1.941, 14.649], [3.411, 4.457, 17.027], [6.173, 1.685, 13.932], [3.243, 6.164, 15.708], [6.733, 3.348, 14.725], [7.443, 3.682, 22.813], [8.999, 3.354, 20.894], [7.169, 8.823, 16.523], [2.068, 1.766, 18.127], [2.135, 6.485, 21.122], [9.954, 6.144, 14.642], [5.571, 0.864, 20.856], [3.655, 7.556, 19.207], [9.545, 6.101, 18.405], [4.678, 4.522, 18.448], [7.648, 4.082, 16.274], [4.329, 5.566, 12.452], [1.255, 8.589, 13.191], [6.748, 8.808, 14.494], [8.608, 0.787, 18.006], [1.131, 0.144, 18.113], [1.432, 5.884, 15.774], [7.972, 6.439, 14.21], [5.378, 6.7, 13.733]]}, "structure_after_r2SCAN": {"cell_angstrom": [10.5, 10.5, 32.0], "elements": "O Si Si O O O Si O O O O Si O Si Si O Si Si O O O Si Si O O O O O O O O O Si O O O Si Si O O O Si O O O O Si O Si O Si O O O O Si O O Si Si O O Si Si O O Si O Si O O O Hf O O Hf O O Hf O O O Hf Hf Hf O O Hf O O Hf O O Hf O O O Hf O O O O O O Hf Hf O O O O O O O O O O O Hf Hf O O O O O O Hf Hf O O Hf O O Hf Hf Hf O O O O Hf O Hf Hf Hf O O O O O O Te O O O O O Te O Te Te O O O Te Te O Te O O Te Te Te Te O O Te O O O O", "tags": "110111100111101011111011101101111001010000000011000001100111110010010000122122112221122122111222111111122111211212221221112122122211222221111221111111111111111111111111111111111111", "positions_angstrom": [[3.573, 3.822, 11.697], [2.005, 8.248, 9.492], [0.545, 3.571, 8.985], [9.479, 1.166, 10.495], [0.125, 4.517, 10.218], [0.567, 5.302, 12.802], [7.356, 3.783, 11.62], [4.433, 6.752, 5.398], [5.133, 9.379, 5.894], [7.999, 9.375, 10.184], [4.869, 5.512, 9.634], [8.367, 8.011, 10.976], [9.769, 4.241, 14.948], [8.955, 9.348, 7.035], [2.822, 8.768, 13.741], [5.259, 4.156, 5.454], [0.475, 9.058, 11.93], [0.46, 1.54, 10.991], [3.178, 7.315, 14.271], [5.026, 2.247, 10.017], [7.191, 7.481, 11.952], [8.358, 6.497, 8.288], [3.824, 10.089, 11.115], [0.358, 2.705, 12.109], [6.103, 4.443, 12.405], [4.256, 7.725, 7.836], [8.732, 6.846, 9.869], [9.457, 8.547, 12.084], [6.817, 6.023, 8.212], [7.369, 2.217, 12.102], [0.863, 0.116, 11.669], [2.232, 1.828, 16.186], [5.776, 0.886, 9.488], [9.848, 2.943, 8.011], [9.446, 10.3, 8.249], [3.743, 9.192, 12.449], [4.066, 5.213, 5.832], [4.174, 2.385, 11.406], [5.896, 3.523, 7.865], [5.955, 1.586, 5.939], [10.474, 4.151, 5.722], [6.244, 3.152, 6.319], [1.408, 8.662, 8.072], [2.59, 8.597, 5.831], [10.284, 9.016, 6.109], [8.441, 7.936, 7.609], [7.147, 7.282, 13.589], [1.211, 2.227, 9.686], [6.064, 0.06, 6.553], [7.864, 3.404, 6.132], [1.165, 8.214, 6.539], [2.559, 4.74, 5.385], [1.379, 4.453, 7.888], [7.332, 1.202, 9.293], [3.177, 1.082, 11.346], [1.242, 4.994, 6.336], [0.971, 6.608, 6.368], [2.581, 6.726, 9.482], [10.368, 4.253, 11.826], [8.595, 0.247, 9.554], [5.367, 10.309, 10.653], [7.119, 4.115, 10.048], [9.262, 3.897, 6.796], [3.867, 6.323, 8.625], [3.092, 9.358, 9.896], [5.434, 0.229, 8.052], [4.122, 8.143, 6.238], [0.892, 8.215, 10.626], [6.134, 4.733, 8.926], [9.126, 5.378, 7.438], [7.634, 10.082, 6.396], [3.843, 5.244, 7.431], [4.876, 1.836, 21.094], [6.485, 7.305, 24.613], [6.484, 10.028, 24.42], [1.039, 1.876, 20.828], [9.984, 7.304, 24.612], [8.236, 4.818, 26.374], [1.136, 7.226, 21.072], [1.453, 3.477, 22.015], [9.987, 10.028, 24.42], [1.234, 2.378, 26.424], [9.984, 3.525, 26.001], [9.987, 4.435, 22.289], [8.199, 1.796, 21.11], [4.734, 4.819, 26.374], [9.983, 2.054, 24.612], [4.879, 7.113, 21.004], [4.734, 7.627, 26.426], [8.234, 2.377, 26.43], [10.093, 9.89, 22.332], [1.184, 0.764, 22.662], [2.984, -0.511, 14.836], [9.986, 8.774, 26.003], [1.235, 7.626, 26.426], [1.235, 10.069, 26.377], [4.963, 1.921, 12.79], [2.99, 4.76, 22.387], [4.445, 8.653, 22.062], [9.618, 8.22, 21.301], [8.274, 5.897, 22.628], [8.502, -0.04, 16.03], [1.353, 8.712, 22.444], [1.234, 4.819, 26.374], [2.985, 3.524, 26.001], [8.234, 6.85, 20.75], [4.788, 5.934, 22.776], [8.499, 6.28, 18.813], [8.234, 10.067, 26.377], [6.598, 3.035, 20.832], [6.445, 5.746, 20.804], [9.986, 4.778, 24.417], [8.568, 9.286, 18.268], [2.985, 10.027, 24.42], [6.485, 4.779, 24.418], [6.485, 2.054, 24.614], [6.761, 8.236, 20.354], [6.485, 3.525, 26.001], [8.234, 6.19, 24.901], [10.052, 0.488, 20.608], [4.566, 3.489, 22.237], [1.163, 5.929, 22.778], [2.985, 2.053, 24.612], [4.375, 3.036, 19.35], [4.735, 2.378, 26.427], [4.734, 0.938, 24.902], [6.507, 4.444, 22.342], [8.235, 7.626, 26.428], [2.984, 4.778, 24.418], [2.985, 8.774, 26.002], [1.42, 2.333, 18.843], [2.45, 8.703, 20.2], [1.234, 6.189, 24.9], [6.486, 8.775, 26.003], [1.233, 0.938, 24.901], [2.984, 7.305, 24.61], [4.734, 10.068, 26.378], [2.987, 1.011, 20.653], [9.14, 2.411, 16.75], [3.035, 9.961, 22.24], [4.483, 0.834, 22.775], [8.234, 0.939, 24.903], [4.734, 6.19, 24.9], [6.598, 9.789, 19.151], [3.906, 4.689, 14.262], [9.857, 6.466, 16.595], [0.835, 7.107, 18.924], [6.232, 9.136, 17.102], [8.463, 0.618, 22.701], [6.522, 3.205, 17.423], [3.223, 8.581, 18.462], [7.908, 1.114, 18.878], [8.768, 4.403, 12.024], [10.113, 5.72, 20.727], [4.553, 9.896, 18.909], [4.968, 1.405, 15.224], [3.177, 1.41, 14.622], [3.99, 4.276, 16.989], [6.546, 1.48, 13.754], [3.496, 5.868, 15.784], [7.164, 3.054, 14.641], [8.259, 3.339, 22.623], [9.822, 3.024, 20.721], [7.824, 8.636, 16.3], [2.846, 1.4, 18.068], [2.955, 6.123, 20.926], [10.347, 6.023, 14.616], [6.382, 0.544, 20.698], [4.468, 7.194, 19.019], [10.242, 5.717, 18.305], [5.33, 4.296, 18.364], [8.136, 3.822, 16.126], [4.541, 5.481, 12.632], [1.262, 8.699, 13.278], [7.101, 8.71, 14.407], [9.317, 0.554, 17.754], [1.947, -0.229, 18.024], [1.732, 5.39, 15.843], [8.382, 6.402, 14.162], [5.738, 6.521, 13.856]]}, "run_times": ["melt and quench of 2 cells with the learned potential PET-MAD, 64 runs (180 atoms): 2,871 to 10,060 s each on 4 vCPUs (AMD EPYC, Intel Xeon).", "r²SCAN relaxation, 128 runs (180 atoms): 181 to 1,734 s each on 16 vCPUs (AMD EPYC, Intel Xeon).", "HSE06 single point, 4 runs (180 atoms): 1,315 to 2,470 s each on 16 vCPUs (Intel Xeon)."]}